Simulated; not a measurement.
{"formula": "Rb2KAlCl6", "space_group": "Fm-3m", "property": "band gap", "method": {"name": "HSE06, without phonons or spin–orbit coupling, but for the values that name the coupling", "program": "dft"}, "structure": {"cell": {"a": 10.422}, "sites": [["Rb", "8c", 0.25, 0.25, 0.25], ["K", "4a", 0, 0, 0], ["Al", "4b", 0.5, 0.5, 0.5], ["Cl", "24e", 0.2774, 0, 0]], "relaxed_in": "r²SCAN+rVV10", "starting_structure": "a calculated one from the Alexandria database"}, "values": {"band_gap_eV": 6.19, "gap_type": "direct", "valence_top_at": "Γ", "conduction_bottom_at": "Γ", "least_direct_gap_eV": 6.19, "band_gap_with_spin_orbit_eV": 6.16}, "ground_state": {"method": "r²SCAN+rVV10", "program": "dft", "energy_above_hull_meV_per_atom": 24, "band_gap_eV": 5.51, "magnetic_order": "none"}, "notes_on_the_results": {"notes": ["The gap with spin–orbit coupling is HSE06's, less the 0.03 eV that the coupling takes from the gap in r²SCAN on this structure."], "on_the_method": {"known_error": "In our tests on 19 halides to which it gave over 6 eV, HSE06 was 2 eV narrower than the measured gap on average."}}, "run_times": {"this_property": ["HSE06 single point with band energies (10 atoms, 16 k-points, bands at 2 k-points): 6 s on 16 vCPUs (Intel Xeon).", "r²SCAN single point, 2 runs (10 atoms): 5 s (3×3×3 k-mesh) and 6 s (5×5×5 k-mesh) on 4 vCPUs (Intel Xeon).", "r²SCAN single point with band energies, 2 runs (10 atoms, 3×3×3 k-mesh): 4 s (bands at 2 k-points) and 8 s (bands at 20 k-points) on 4 vCPUs (Intel Xeon).", "r²SCAN+SOC single point with band energies (10 atoms, 3×3×3 k-mesh, with a search for the band edges over many further k-points): 5 s on 16 vCPUs (AMD EPYC).", "Together these used 4.5 vCPU-minutes.", "Of these, the runs added for a study of the band edges with spin–orbit coupling (methods run: r²SCAN, r²SCAN+SOC) used 2.9 vCPU-minutes.", "A calculation may also rest on runs that weren't added for it."]}}